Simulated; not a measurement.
{"title": "Selective deposition: binding and first reactions of BuSH [butanethiol] on amorphous SiO₂ with 4.1 OH per nm²", "notation": "A star marks what is bound to the surface.", "series": [{"series": "Selective deposition: BuSH [butanethiol] on each surface", "what_changes": "the surface"}, {"series": "Selective deposition: each inhibitor on amorphous SiO₂ with 4.1 OH per nm²", "what_changes": "the inhibitor"}], "method": {"slab": "The slab was cut from a glass that the learned potential PET-MAD-S 1.6 quenched from the melt, and that r²SCAN+rVV10 relaxed to zero stress. Its lower part is held, and the cut bonds there are capped with H or OH. That potential chose which silanols to condense, and annealed the top, and r²SCAN+rVV10 then chose among several forms. For this record DFT relaxed all but the 34 held atoms of the slab's 101 (Si₂₉H₁₂O₆₀), in a periodic cell of 12.05 by 12.04 Å at 91° (1.45 nm²) that is 32.5 Å high.", "dft": "Plane-wave PAW DFT, with a cutoff of 540 eV (around which the plane waves fade out), the Γ point alone, Gaussian smearing of 0.01 eV and a dipole correction. Each gas is one molecule in a box, at the same cutoff. Structures were converged on r²SCAN+rVV10's own forces, to 0.03 eV/Å unless a doubt says otherwise, by our optimiser, in which a learned potential only chooses the next point. Each energy is then a single point with a search for lower electronic states, magnetic ones included. The values in HSE06-D3(BJ), optB88-vdW, rev-vdW-DF2 and ωB97M-V are such single points on r²SCAN+rVV10's structures, and not those methods' own minima or saddles.", "search_for_poses": "Poses of the whole molecule were proposed by the learned potential PET-MAD-S 1.6.0 and another learned potential, from 240 starts and by brief heating. DFT relaxed 6 of the lowest. The bound state is the lowest that stayed whole, of those and of the reactions' own starts, and a lower one may exist.", "search_for_reactions": "The sorts of reaction were chosen by rule, from the molecule's groups and the face's sites. Each was searched with the potential PET-MAD (PET-MAD-S 1.6, learned from r²SCAN without spin), with D3(BJ) added, from many docked starts at a few sites of each kind and from the lowest poses, by climbing from half-made bonds and by driving them. A second search with a learned potential proposed further paths. DFT followed the likeliest paths of the likeliest sorts, going by their tops and by how firmly their products are held. A product is its own path's, and a lower one may lie at another site. A saddle has a negative curvature in DFT, and was followed down on both sides. No barrier was searched for between the gas, the bound state and a path's own start. A lower path, or another reaction altogether, may exist.", "warnings": "The optimiser's points go through the program's interface for dynamics, which can warn of a trajectory's energy whenever the search jumps to an unrelated structure. A real change of electronic state at a given structure shows against its single point, and is then listed as a doubt.", "states": "All of these are r²SCAN+rVV10's, unless a key names another method. An atom's number is its place in the cell, and a bonded neighbour is any atom within about 1.3 times the sum of the covalent radii, which at a saddle can be a mere contact. Energies count from the surface before the step, with any arriving gas far away. An imaginary wavenumber is from DFT's curvature along a direction that the optimiser's model gave, so its size is a lower limit. A slab's gap and edges are those of the whole thin slab at its k-points, surface states and underside included, so they aren't the material's own. Where a molecule has no bound empty level, its LUMO is a state of its box. The dipole is the whole cell's, and is positive where its positive end is on top. Lists of vibrations hold the other atoms still, and so can give a smaller imaginary one. Positions are those of the molecule and the atoms that hold it, with the vacuum along +z."}, "known_errors": ["This method's transition states missed our check against measurements: r²SCAN+rVV10 put 18 of 19, mostly of small molecules on silicon and metals, lower against the gas than experiments do, and was off by 0.38 eV on average (76% of their mean size, or 3.7 decades in a rate at 250 °C), and rev-vdW-DF2 by 0.30 eV (59%). A second check judged r²SCAN+rVV10's mean errors by pass marks that we fixed beforehand. Its measurements are mostly of small molecules, and its desorptions mostly of weakly bound ones, near 200 K. The 55 free-energy barriers to desorption from metals were 22% off, mostly too high, which passes, but is no better than guessing one value for all (rev-vdW-DF2 was 30% off, mostly too low, and misses). Without Au and Ag r²SCAN+rVV10's error is 32%, which would miss. The 31 on bare oxides and graphite were 18% off, which passes (rev-vdW-DF2 was 29% off, and misses). The 20 prefactors of desorption were 1.5 decades off, mostly too high, which only just passes, but is no better than guessing one value for all. The 16 free-energy barriers to a first reaction on metals were 26% off, mostly too low, which misses (rev-vdW-DF2 was 26% off, mostly too low, and misses). The 14 free-energy barriers to a layer's decomposition on metals were 51% off, mostly too high, which misses, and is no better than guessing one value for all (rev-vdW-DF2 was 50% off, and misses). The worst was four times too high, in a perfect layer that left its fragments no free site, and 3 more layers gave no value. The 10 chances that a precursor reacts at a collision were 4.2 decades off, too high in 8, which misses, and is no better than guessing one value for all (rev-vdW-DF2 was 4.0 decades off, too high in 8, and misses). About half of those references are our estimates from the dose that saturates a face, whereas the calculation is for its best site. The 12 chances that H₂ or CH₄ reacts at a collision with a metal were 1.6 decades off, too high in 12, which passes (rev-vdW-DF2 was 1.0 decades off, too high in 10, and passes). The 43 full layers' densities were 27% off, which misses. On metals the outcome was right for 42 of 43 molecules that react on heating, and 18 of 27 that leave whole, which misses. Another 5 of its slowest cases hadn't ended. No rate was checked for a precursor of Mo, Ru or Hf, on a native oxide, or for any precursor on a layer.", "In r²SCAN+rVV10, 39 bound states moved by 0.02 eV on average (1% of the binding), and by 0.2 eV at most. The tops of 34 fastest reactions moved by 0.11 eV (11% of the barrier): four were lower by 0.1 to 0.5 eV, and three were higher, the worst by 0.8 and 1.2 eV. Once a slower reaction's top fell by 0.5 eV, which made it the fastest. Both searches share their potentials and their rules for sites, so they can miss the same path.", "Outside the rates, energies are electronic ones, extrapolated to no smearing, with no zero-point, thermal or entropy terms and no spin–orbit coupling. They hold for this slab and coverage, and the slab's size wasn't varied for this case.", "The face is one ideal slab, without steps, defects or impurities other than any that its description names, and it carries one such molecule in each cell.", "These are calculated steps on ideal slabs, and no forecast of whether or where a film grows, even where the methods agree. A rule that we built on such steps called 22 of 50 published cases of selective deposition rightly (44%), where always saying “no selectivity” gets 25.", "The SiO₂ slab isn't in its lowest form. The values here count from the slab as it was prepared, unless they say otherwise."], "doubts": ["This is one patch of 1.5 nm² of one glass, whose sites differ from each other and from other patches'. It has strained small rings, and hollows about 5 Å deep."], "binding": {"value": {"quantity": "adsorption energy, which is negative where it binds. With its sign turned it's the barrier to desorption, if none lies in the way of adsorption", "eV": {"r²SCAN+rVV10": -0.94, "HSE06-D3(BJ)": -1.03, "optB88-vdW": -1.14, "rev-vdW-DF2": -0.9, "ωB97M-V": -0.94}, "agreement": "The slab's 5 methods with dispersion agree on the sign, and span 0.24 eV, or 26% of r²SCAN+rVV10's value."}, "relaxed_poses_above_the_lowest_in_r²SCAN+rVV10_eV": "0.00, 0.00, 0.03, 0.07, 0.08, 0.29. These are the relaxations' own energies, before any search for a lower magnetic state.", "held_by": "2 hydrogen bonds between its S and the face's H", "shortest_distances_Å": {"its S to the face's H": 2.17}, "states": {"the surface alone": {"bonded_neighbours_Å": {"H93": "O92 0.96", "H101": "O100 0.96"}, "bader_charges_e": {"H93": 0.61, "H101": 0.62}, "gap_eV": {"r²SCAN+rVV10": 6.22, "HSE06-D3(BJ)": 7.34}, "band_edges_from_the_vacuum_eV": {"r²SCAN+rVV10": {"highest_filled": -8.15, "lowest_empty": -1.93}, "HSE06-D3(BJ)": {"highest_filled": -9.09, "lowest_empty": -1.75}}, "dipole_e_Å": -0.49}, "the free molecule": {"bonded_neighbours_Å": {"S106": "H116 1.34, C105 1.82"}, "bader_charges_e": {"S106": 0.0}, "homo_lumo_gap_eV": {"r²SCAN+rVV10": 5.37, "HSE06-D3(BJ)": 5.76}}, "the bound molecule": {"bonded_neighbours_Å": {"H93": "O92 0.96", "H101": "O100 0.98", "S106": "H116 1.34, C105 1.82"}, "bader_charges_e": {"H93": 0.62, "H101": 0.62, "S106": -0.05, "sum over the atoms from the gas": 0.09}, "gap_eV": {"r²SCAN+rVV10": 5.21, "HSE06-D3(BJ)": 6.04}, "dipole_e_Å": -0.37}}, "vibrations": {"method": "r²SCAN+rVV10, harmonic, with imaginary wavenumbers written as negative", "moving_atoms": "C4H10S", "zero_point_energy_less_the_reactants_eV": 0.04, "wavenumbers_per_cm": [3121, 3095, 3093, 3061, 3038, 3029, 3025, 3018, 2996, 2675, 1505, 1493, 1481, 1469, 1459, 1400, 1376, 1333, 1322, 1302, 1248, 1227, 1135, 1112, 1068, 1030, 952, 917, 842, 763, 728, 702, 407, 353, 324, 262, 186, 148, 137, 114, 98, 83, 63, 59, 45]}, "positions_Å": "O92 11.30 0.63 15.75; H93 11.30 1.31 16.43; O100 11.04 5.38 15.89; H101 11.76 4.82 16.24; C102 16.96 5.05 14.59; C103 16.16 3.78 14.87; C104 14.99 4.05 15.80; C105 14.17 2.80 16.06; S106 12.74 3.11 17.14; H107 17.36 5.47 15.52; H108 17.79 4.86 13.92; H109 16.32 5.82 14.14; H110 16.81 3.03 15.32; H111 15.79 3.36 13.93; H112 15.37 4.44 16.75; H113 14.35 4.83 15.38; H114 14.76 2.00 16.49; H115 13.72 2.43 15.13; H116 13.40 3.57 18.22"}, "reactions": [{"sort": "condensation of its S–H with the face's O–H group", "equation": "OH* + BuSH → SBu* + H₂O", "reacting_bonds": {"where_the_path's_search_began": "in place of an OH bonded to one Si", "bonds_to_form": ["H116–O94", "Si72–S106"], "bonds_to_break": ["S106–H116", "Si72–O94"]}, "outcome": "Two saddles were found on the path.", "clusters": "A value “on a cluster” is the slab's in ωB97M-V, plus the named method's less ωB97M-V's on C4H14O4SSi, which is cut from each structure around the reacting atoms, with H on its 2 cut bonds. A gas is its own cluster. Those runs are the DFT code's, all-electron and scalar-relativistic, with the functionals in x2c-TZVPPall with added diffuse functions, and with no counterpoise correction. CCSD(T) is on restricted Hartree–Fock orbitals, with a frozen core and frozen natural orbitals, in x2c-TZVPPall, and MP2 adds the step to x2c-QZVPPall with diffuse functions, without extrapolating. Whatever the cluster leaves out, such as most of a molecule's binding by dispersion, stays the hybrid's. As a test of the cut, the change from r²SCAN+rVV10 to ωB97M-V in the barrier differs by 0.02 eV between cluster and slab, or 2% of that value.", "values": [{"quantity": "barrier, from the bound molecule to the highest saddle", "eV": {"r²SCAN+rVV10": 1.61, "HSE06-D3(BJ)": 1.64, "optB88-vdW": 1.62, "rev-vdW-DF2": 1.58, "ωB97M-V": 1.73}, "agreement": "The slab's 5 methods with dispersion span 0.15 eV, or 9% of r²SCAN+rVV10's value."}, {"quantity": "energy of the highest saddle, from the reactants apart", "eV": {"r²SCAN+rVV10": 0.67, "CCSD(T) on a cluster": 0.9, "HSE06-D3(BJ)": 0.61, "optB88-vdW": 0.47, "rev-vdW-DF2": 0.68, "ωB97M-V": 0.79}, "agreement": "The slab's 5 methods with dispersion agree on the sign, and span 0.32 eV, or 48% of r²SCAN+rVV10's value."}, {"quantity": "reaction energy with all the products on the surface, from the reactants apart", "eV": {"r²SCAN+rVV10": 0.14, "CCSD(T) on a cluster": 0.15, "HSE06-D3(BJ)": 0.15, "optB88-vdW": 0.0, "rev-vdW-DF2": 0.26, "ωB97M-V": 0.11}, "agreement": "The slab's 5 methods with dispersion span 0.26 eV, or 186% of r²SCAN+rVV10's value."}, {"quantity": "reaction energy with the by-product in the gas, from the reactants apart", "eV": {"r²SCAN+rVV10": 0.34, "CCSD(T) on a cluster": 0.3, "HSE06-D3(BJ)": 0.21, "optB88-vdW": 0.13, "rev-vdW-DF2": 0.31, "ωB97M-V": 0.28}, "agreement": "The slab's 5 methods with dispersion agree on the sign, and span 0.21 eV, or 62% of r²SCAN+rVV10's value."}, {"quantity": "desorption energy of the by-product, which includes the surface's relaxation afterwards, with no barrier searched for", "eV": {"r²SCAN+rVV10": 0.2, "CCSD(T) on a cluster": 0.15, "HSE06-D3(BJ)": 0.06, "optB88-vdW": 0.13, "rev-vdW-DF2": 0.06, "ωB97M-V": 0.17}, "agreement": "The slab's 5 methods with dispersion agree on the sign, and span 0.14 eV, or 70% of r²SCAN+rVV10's value."}], "states": [{"state": "the path's start", "is": "a minimum", "energy_eV": -0.58, "lengths_Å": {"H116–O94": 2.19, "Si72–S106": 4.15, "S106–H116": 1.34, "Si72–O94": 1.6}, "bonded_neighbours_Å": {"Si72": "O94 1.60, O96 1.63, O70 1.63, O60 1.64", "O94": "H95 0.97, Si72 1.60", "S106": "H116 1.34, C105 1.83", "H116": "S106 1.34"}, "bader_charges_e": {"Si72": 3.34, "O94": -1.48, "S106": -0.05, "H116": 0.01, "sum over the atoms from the gas": 0.02}, "gap_eV": {"r²SCAN+rVV10": 3.52, "HSE06-D3(BJ)": 4.33}, "dipole_e_Å": -0.7}, {"state": "saddle 1", "is": "a saddle", "energy_eV": 0.67, "lengths_Å": {"H116–O94": 1.16, "Si72–S106": 2.47, "S106–H116": 1.68, "Si72–O94": 1.74}, "angles_deg": {"S106–H116–O94": 130, "Si72–O94–H116": 94, "H116–S106–Si72": 59, "O94–Si72–S106": 73}, "imaginary_wavenumber_per_cm": 799, "bonded_neighbours_Å": {"Si72": "O96 1.65, O60 1.66, O70 1.69, O94 1.74, S106 2.47", "O94": "H95 0.99, H116 1.16, Si72 1.74", "S106": "H116 1.68, C105 1.82, Si72 2.47", "H116": "O94 1.16, S106 1.68"}, "bader_charges_e": {"Si72": 3.27, "O94": -1.4, "S106": -0.58, "H116": 0.51}, "gap_eV": {"r²SCAN+rVV10": 4.24, "HSE06-D3(BJ)": 5.02}, "dipole_e_Å": -0.56}, {"state": "intermediate 1", "is": "a minimum", "energy_eV": 0.58, "lengths_Å": {"H116–O94": 1.0, "Si72–S106": 2.32, "S106–H116": 2.07, "Si72–O94": 1.83}}, {"state": "saddle 2", "is": "a saddle", "energy_eV": 0.67, "lengths_Å": {"H116–O94": 0.98, "Si72–S106": 2.3, "S106–H116": 2.19, "Si72–O94": 1.92}, "angles_deg": {"S106–H116–O94": 109, "Si72–O94–H116": 107, "H116–S106–Si72": 64, "O94–Si72–S106": 78}, "imaginary_wavenumber_per_cm": 29, "bonded_neighbours_Å": {"Si72": "O60 1.65, O96 1.65, O70 1.70, O94 1.92, S106 2.30", "O94": "H116 0.98, H95 0.99, Si72 1.92", "S106": "C105 1.84, Si72 2.30", "H116": "O94 0.98"}, "bader_charges_e": {"Si72": 3.23, "O94": -1.33, "S106": -0.72, "H116": 0.62}, "gap_eV": {"r²SCAN+rVV10": 4.1, "HSE06-D3(BJ)": 4.9}, "dipole_e_Å": -0.5}, {"state": "the path's end", "is": "a minimum", "energy_eV": 0.14, "lengths_Å": {"H116–O94": 0.96, "Si72–S106": 2.13, "S106–H116": 3.41, "Si72–O94": 3.16}, "bonded_neighbours_Å": {"Si72": "O60 1.61, O96 1.64, O70 1.64, S106 2.13", "O94": "H116 0.96, H95 0.97", "S106": "C105 1.86, Si72 2.13", "H116": "O94 0.96"}, "bader_charges_e": {"Si72": 3.22, "O94": -1.22, "S106": -0.81, "H116": 0.58}, "gap_eV": {"r²SCAN+rVV10": 5.05, "HSE06-D3(BJ)": 5.86}, "dipole_e_Å": -0.19}, {"state": "the surface after the step", "is": "a minimum", "lengths_Å": {"Si72–S106": 2.12}, "bonded_neighbours_Å": {"Si72": "O60 1.62, O96 1.63, O70 1.64, S106 2.12", "S106": "C105 1.86, Si72 2.12"}, "bader_charges_e": {"Si72": 3.22, "S106": -0.81}, "gap_eV": {"r²SCAN+rVV10": 4.9, "HSE06-D3(BJ)": 5.7}, "band_edges_from_the_vacuum_eV": {"r²SCAN+rVV10": {"highest_filled": -6.68, "lowest_empty": -1.78}, "HSE06-D3(BJ)": {"highest_filled": -7.26, "lowest_empty": -1.55}}, "dipole_e_Å": -0.39}, {"state": "the leaving gas", "is": "a molecule of H₂O", "lengths_Å": {"H116–O94": 0.96}, "bonded_neighbours_Å": {"O94": "H116 0.96, H95 0.96", "H116": "O94 0.96"}, "bader_charges_e": {"O94": -1.13, "H116": 0.57}, "homo_lumo_gap_eV": {"r²SCAN+rVV10": 7.22, "HSE06-D3(BJ)": 7.97}}], "vibrations_at_its_top": {"method": "r²SCAN+rVV10, harmonic, with imaginary wavenumbers written as negative", "moving_atoms": "C4H12O2SSi", "zero_point_energy_less_the_reactants_eV": -0.03, "wavenumbers_per_cm": [3762, 3305, 3121, 3086, 3076, 3063, 3059, 3044, 3031, 2997, 2984, 1719, 1499, 1490, 1479, 1462, 1452, 1391, 1381, 1334, 1317, 1295, 1238, 1214, 1112, 1093, 1068, 1060, 1011, 996, 931, 909, 877, 867, 800, 744, 719, 683, 674, 668, 556, 481, 460, 366, 344, 322, 296, 285, 258, 222, 197, 184, 147, 129, 125, 102, 94, 69, 43, -794]}, "positions_Å": {"saddle 1": "O60 7.88 6.00 13.18; O70 9.60 7.05 14.73; Si72 8.09 6.28 14.80; O94 7.31 7.72 15.37; H95 7.44 8.67 15.12; O96 8.55 5.03 15.77; C102 1.98 2.95 15.81; C103 2.95 4.11 15.58; C104 4.02 3.78 14.55; C105 4.82 5.00 14.10; S106 5.81 5.63 15.50; H107 1.39 2.73 14.92; H108 2.52 2.04 16.07; H109 1.29 3.15 16.64; H110 3.43 4.38 16.52; H111 2.40 5.00 15.25; H112 4.69 3.02 14.96; H113 3.56 3.34 13.66; H114 4.16 5.79 13.76; H115 5.50 4.74 13.29; H116 6.25 7.24 15.40", "the surface after the step": "O60 8.03 5.89 12.98; O70 9.66 6.79 14.91; Si72 8.50 5.70 14.51; O96 9.19 4.22 14.64; C102 2.52 4.10 16.70; C103 3.59 5.13 16.33; C104 4.39 4.67 15.12; C105 5.40 5.68 14.61; S106 6.82 5.96 15.78; H107 1.90 3.86 15.84; H108 2.97 3.16 17.02; H109 1.89 4.46 17.52; H110 4.25 5.30 17.18; H111 3.12 6.09 16.10; H112 4.88 3.72 15.33; H113 3.70 4.48 14.29; H114 4.93 6.66 14.48; H115 5.81 5.36 13.65"}}, {"sort": "scission of its S–H bond", "equation": "BuSH → SBu* + H*, by S–H scission, opening one of the face's Si–O bonds", "reacting_bonds": {"where_the_path's_search_began": "with the molecule's H brought to an O atom bonded to two Si, and its S to a Si atom bonded to four O, across the bond between those", "bonds_to_form": ["H116–O80", "S106–Si75"], "bonds_to_break": ["S106–H116", "O80–Si75"]}, "outcome": "One saddle was found on the path. Another proposed path has a saddle 0.12 eV lower in r²SCAN+rVV10, but was passed over, as its product was poorer or its other stages higher or not found.", "values": [{"quantity": "barrier, from the bound molecule to the highest saddle", "eV": {"r²SCAN+rVV10": 1.59, "HSE06-D3(BJ)": 1.65, "optB88-vdW": 1.6, "rev-vdW-DF2": 1.49, "ωB97M-V": 1.76}, "agreement": "The slab's 5 methods with dispersion span 0.27 eV, or 17% of r²SCAN+rVV10's value."}, {"quantity": "energy of the highest saddle, from the reactants apart", "eV": {"r²SCAN+rVV10": 0.65, "HSE06-D3(BJ)": 0.62, "optB88-vdW": 0.45, "rev-vdW-DF2": 0.6, "ωB97M-V": 0.82}, "agreement": "The slab's 5 methods with dispersion agree on the sign, and span 0.37 eV, or 57% of r²SCAN+rVV10's value."}, {"quantity": "reaction energy with all the products on the surface, from the reactants apart", "eV": {"r²SCAN+rVV10": -0.28, "HSE06-D3(BJ)": -0.34, "optB88-vdW": -0.44, "rev-vdW-DF2": -0.24, "ωB97M-V": -0.25}, "agreement": "The slab's 5 methods with dispersion agree on the sign, and span 0.20 eV, or 71% of r²SCAN+rVV10's value."}], "states": [{"state": "the saddle", "is": "a saddle", "energy_eV": 0.65, "lengths_Å": {"H116–O80": 1.32, "S106–Si75": 2.3, "S106–H116": 1.53, "O80–Si75": 1.89}, "angles_deg": {"S106–H116–O80": 127, "Si75–O80–H116": 86, "H116–S106–Si75": 68, "O80–Si75–S106": 75}, "imaginary_wavenumber_per_cm": 1027, "bonded_neighbours_Å": {"Si75": "O64 1.64, O73 1.68, O89 1.69, O80 1.89, S106 2.30", "O80": "Si79 1.64, Si75 1.89", "S106": "H116 1.53, C105 1.84, Si75 2.30", "H116": "S106 1.53"}, "bader_charges_e": {"Si75": 3.26, "O80": -1.55, "S106": -0.55, "H116": 0.41, "sum over the atoms from the gas": 0.02}, "gap_eV": {"r²SCAN+rVV10": 5.6, "HSE06-D3(BJ)": 6.41}, "dipole_e_Å": 0.12}, {"state": "the path's end", "is": "a minimum", "energy_eV": -0.28, "lengths_Å": {"H116–O80": 0.98, "S106–Si75": 2.13, "S106–H116": 2.06, "O80–Si75": 3.44}, "bonded_neighbours_Å": {"Si75": "O73 1.60, O64 1.63, O89 1.65, S106 2.13", "O80": "H116 0.98, Si79 1.61", "S106": "C105 1.85, Si75 2.13", "H116": "O80 0.98"}, "bader_charges_e": {"Si75": 3.23, "O80": -1.49, "S106": -0.79, "H116": 0.61, "sum over the atoms from the gas": -0.03}, "gap_eV": {"r²SCAN+rVV10": 4.95, "HSE06-D3(BJ)": 5.75}, "dipole_e_Å": -0.08}]}], "rates": {"about": "Rates are by transition-state theory, from each named method's energies on r²SCAN+rVV10's structures, with a value for each temperature. The spread is the range of the methods' logarithms. rev-vdW-DF2 and optB88-vdW are close kin, so their agreement shows little. Gases are ideal, with their translation, rigid rotation, symmetry number and spin. Calculated vibrations are r²SCAN+rVV10's harmonic ones, of the whole molecule and of the surface's light atoms that it engages. A small imaginary one counts as real, and any under 50 cm⁻¹ is raised to that. Estimated vibrations come from a rule of ours, which turns a gas's rigid motions into soft vibrations and is fitted to calculated ones, so their prefactors are only typical ones. On 919 calculated states, most of them outside that fit, it misses the free energy's thermal part by 12% on average (about 13-fold in a rate at 280 °C), and by far more with bulky ligands, so it's shifted to match a like calculated state where there is one. Every site is taken to cover 0.2 nm², to match the calculated one, to ignore its neighbours and to trap each molecule that strikes it while it's empty. Desorption follows from that by detailed balance. “At once” marks a constant over kT/h, about 10¹³ s⁻¹, where this theory fails and no spread is given. A reaction's rate is how fast an unreacted site is converted for good, if that were its only reaction. A product can fall back until its by-product leaves, or until a further step uses it up, which is assumed to take a second. Only the time that a site spends unreacted is counted, so a rate can exceed that step's. The rate includes the wait for a molecule, so it can't exceed the collisions, and methods that all reach that limit may still differ on the barrier. Tunnelling, other conformers and a weakly bound molecule's free gliding are left out, so the spread isn't the whole error. These are single steps on an ideal face, and not rates of growth.", "celsius": [150, 250, 350, 450], "gas_pressure_Pa": 10, "log10_collisions_with_a_site_per_second": [4.4, 4.4, 4.3, 4.3], "the_whole_molecule": {"vibrations": "calculated", "entropy_of_adsorption_J_per_mol_K_at_250_C_and_1_bar": -177, "desorption": {"log10_prefactor_per_second_at_250_C": 17.4, "arrhenius_activation_energy_eV_at_250_C": {"r²SCAN+rVV10": 0.82, "rev-vdW-DF2": 0.78, "optB88-vdW": 1.03, "HSE06-D3(BJ)": 0.91, "ωB97M-V": 0.82}, "log10_rate_constant_per_second": {"r²SCAN+rVV10": [7.6, 9.5, 10.8, 11.7], "rev-vdW-DF2": [8.1, 9.9, 11.1, 12.0], "optB88-vdW": [5.2, 7.5, 9.1, 10.2], "HSE06-D3(BJ)": [6.5, 8.6, 10.0, 11.0], "ωB97M-V": [7.6, 9.5, 10.8, 11.7], "spread": [2.9, 2.4, 2.0, 1.8]}}, "log10_share_of_sites_taken_if_it_did_not_react": {"r²SCAN+rVV10": [-3.2, -5.1, -6.4, -7.3], "rev-vdW-DF2": [-3.7, -5.6, -6.8, -7.6], "optB88-vdW": [-0.8, -3.2, -4.8, -5.9], "HSE06-D3(BJ)": [-2.1, -4.3, -5.7, -6.7], "ωB97M-V": [-3.2, -5.1, -6.4, -7.4], "spread": [2.9, 2.4, 2.0, 1.7]}}, "reactions": [{"equation": "OH* + BuSH → SBu* + H₂O", "vibrations": "calculated", "over_its_transition_state_from_the_bound_molecule": {"log10_prefactor_per_second_at_250_C": 11.9, "arrhenius_activation_energy_eV_at_250_C": {"r²SCAN+rVV10": 1.53, "rev-vdW-DF2": 1.5, "optB88-vdW": 1.54, "HSE06-D3(BJ)": 1.56, "ωB97M-V": 1.65}, "log10_rate_constant_per_second": {"r²SCAN+rVV10": [-6.3, -2.8, -0.5, 1.2], "rev-vdW-DF2": [-5.9, -2.5, -0.2, 1.5], "optB88-vdW": [-6.4, -2.9, -0.5, 1.2], "HSE06-D3(BJ)": [-6.6, -3.1, -0.7, 1.1], "ωB97M-V": [-7.8, -4.0, -1.4, 0.4], "spread": [1.9, 1.5, 1.2, 1.1]}}, "log10_reverse_rate_constant_per_second": {"r²SCAN+rVV10": [7.9, 8.7, 9.3, 9.7], "rev-vdW-DF2": [9.2, 9.8, 10.2, 10.5], "optB88-vdW": [8.6, 9.3, 9.8, 10.1], "HSE06-D3(BJ)": [8.8, 9.5, 9.9, 10.3], "ωB97M-V": [6.1, 7.3, 8.1, 8.7], "spread": [3.1, 2.5, 2.1, 1.8]}, "desorption_of_its_by_product": "at once", "log10_chance_that_a_colliding_molecule_reacts_before_it_leaves": {"r²SCAN+rVV10": [-13.9, -12.4, -11.2, -10.4], "rev-vdW-DF2": [-14.1, -12.5, -11.3, -10.5], "optB88-vdW": [-11.6, -10.5, -9.6, -9.0], "HSE06-D3(BJ)": [-13.2, -11.7, -10.7, -10.0], "ωB97M-V": [-15.4, -13.5, -12.2, -11.3], "spread": [3.8, 3.0, 2.6, 2.3]}, "log10_rate_per_site_per_second_if_it_were_the_only_reaction": {"r²SCAN+rVV10": [-9.5, -8.0, -6.9, -6.1], "rev-vdW-DF2": [-9.6, -8.1, -7.0, -6.2], "optB88-vdW": [-7.2, -6.1, -5.3, -4.7], "HSE06-D3(BJ)": [-8.8, -7.3, -6.4, -5.6], "ωB97M-V": [-11.0, -9.1, -7.9, -6.9], "spread": [3.8, 3.0, 2.6, 2.2]}}, {"equation": "BuSH → SBu* + H*, by S–H scission, opening one of the face's Si–O bonds", "note": "By r²SCAN+rVV10 at 150 °C its product mostly falls back, so its rate rests on the assumed further step, and would be higher if that is quicker.", "vibrations": "calculated and estimated", "over_its_transition_state_from_the_bound_molecule": {"log10_prefactor_per_second_at_250_C": 11.9, "log10_rate_constant_per_second": {"r²SCAN+rVV10": [-6.1, -2.7, -0.3, 1.4], "rev-vdW-DF2": [-5.0, -1.7, 0.5, 2.0], "optB88-vdW": [-6.2, -2.7, -0.4, 1.3], "HSE06-D3(BJ)": [-6.8, -3.2, -0.8, 1.0], "ωB97M-V": [-8.1, -4.2, -1.6, 0.2], "spread": [3.1, 2.5, 2.1, 1.8]}}, "log10_rate_per_site_per_second_if_it_were_the_only_reaction": {"r²SCAN+rVV10": [-11.5, -12.1, -12.5, -12.7], "rev-vdW-DF2": [-12.0, -12.5, -12.8, -13.0], "optB88-vdW": [-9.7, -10.5, -11.2, -11.6], "HSE06-D3(BJ)": [-10.8, -11.5, -12.0, -12.3], "ωB97M-V": [-11.9, -12.3, -12.7, -12.9], "spread": [2.3, 2.0, 1.6, 1.4]}}]}, "run_times": ["placing of the adsorbate's starts, by geometry alone: 2 s on 4 vCPUs (AMD EPYC).", "relaxations with a learned potential, and not DFT, 2 runs (116 atoms): 2 to 38 s each on one shared H100.", "anneals by molecular dynamics, and relaxations with a learned potential, and not DFT, 3 runs (113 to 116 atoms): 31 to 58 s each on one shared H100.", "search for poses with the learned potential PET-MAD-S 1.6.0 and D3 (116 atoms): 1,074 s on 16 vCPUs (Intel Xeon).", "r²SCAN+rVV10 relaxation, with the learned potential PET-MAD choosing the steps, 12 runs (101 to 116 atoms): 36 to 102 s each on 16 vCPUs (AMD EPYC).", "r²SCAN+rVV10 single point, with a search for lower electronic states, 15 runs (101 to 116 atoms): 44 to 78 s each on 16 vCPUs (AMD EPYC, Intel Xeon).", "r²SCAN+rVV10 relaxation of a molecule in the DFT code, with the learned potential PET-MAD choosing the steps, 2 runs (3 to 15 atoms): 17 to 25 s each on 8 vCPUs (AMD EPYC).", "r²SCAN+rVV10 single point of a molecule in the DFT code, with a search for lower electronic states, 2 runs (3 to 15 atoms): 15 to 36 s each on 8 vCPUs (AMD EPYC).", "search for the step's paths with the learned potential PET-MAD and D3(BJ), 2 runs (116 atoms): 2,915 to 4,645 s each on 16 vCPUs (AMD EPYC, Intel Xeon).", "first guesses at the step's saddles with the learned potential PET-MAD and D3(BJ), 2 runs (116 atoms): 334 to 474 s each on 16 vCPUs (AMD EPYC, Intel Xeon).", "searches for saddles and their ends with a learned potential, and not DFT, 6 runs (116 atoms): 33 to 255 s each on one shared H100.", "turning groups about their bonds, with no energies, 2 runs: 2 s each on 4 vCPUs (Intel Xeon).", "checks of the proposed structures with the learned potential PET-MAD and D3(BJ), 2 runs (116 atoms): 129 to 206 s each on 8 vCPUs (AMD EPYC).", "r²SCAN+rVV10 search for saddles and their ends in the DFT code, with the learned potential PET-MAD choosing the steps, 2 runs (116 atoms): 1,867 to 2,034 s each on 16 vCPUs (AMD EPYC).", "rev-vdW-DF2 single point of a molecule in the DFT code, with a search for lower electronic states, 2 runs (3 to 15 atoms): 18 s each on 8 vCPUs (AMD EPYC, Intel Xeon).", "optB88-vdW single point of a molecule in the DFT code, with a search for lower electronic states, 2 runs (3 to 15 atoms): 11 to 18 s each on 8 vCPUs (AMD EPYC).", "HSE06-D3(BJ) single point of a molecule in the DFT code, with a search for lower electronic states, 2 runs (3 to 15 atoms): 11 to 21 s each on 8 vCPUs (AMD EPYC).", "ωB97M-V single point of a molecule in the DFT code, with a search for lower electronic states, 2 runs (3 to 15 atoms): 61 to 69 s each on 8 vCPUs (AMD EPYC, Intel Xeon).", "rev-vdW-DF2 single point, with a search for lower electronic states, 2 runs (101 to 116 atoms): 30 to 39 s each on 16 vCPUs (AMD EPYC).", "optB88-vdW single point, with a search for lower electronic states, 2 runs (101 to 116 atoms): 29 to 35 s each on 16 vCPUs (AMD EPYC).", "HSE06-D3(BJ) single point, with a search for lower electronic states, 2 runs (101 to 116 atoms): 13 to 16 s each on one H200.", "ωB97M-V single point, with a search for lower electronic states, 2 runs (101 to 116 atoms): 30 to 31 s each on one H200.", "rev-vdW-DF2 single points on 3 structures in the DFT code, with a search for lower electronic states (116 atoms): 111 s on 16 vCPUs (AMD EPYC).", "optB88-vdW single points on 3 structures in the DFT code, with a search for lower electronic states (116 atoms): 112 s on 16 vCPUs (AMD EPYC).", "HSE06-D3(BJ) single points on 3 structures in the DFT code, with a search for lower electronic states (116 atoms): 59 s on one H200.", "ωB97M-V single points on 3 structures in the DFT code, with a search for lower electronic states (116 atoms): 97 s on one H200.", "rev-vdW-DF2 single points on 5 structures in the DFT code, with a search for lower electronic states (116 atoms): 182 s on 16 vCPUs (AMD EPYC).", "optB88-vdW single points on 5 structures in the DFT code, with a search for lower electronic states (116 atoms): 209 s on 16 vCPUs (AMD EPYC).", "HSE06-D3(BJ) single points on 5 structures in the DFT code, with a search for lower electronic states (116 atoms): 97 s on one H200.", "ωB97M-V single points on 5 structures in the DFT code, with a search for lower electronic states (116 atoms): 136 s on one H200.", "r²SCAN+rVV10 force constants by finite differences in the DFT code, 11 runs (101 to 116 atoms): 150 to 736 s each on 16 vCPUs (AMD EPYC).", "r²SCAN+rVV10 force constants by finite differences in the DFT code, 2 runs (3 to 15 atoms): 64 to 478 s each on 8 vCPUs (AMD EPYC).", "single points of a molecule or a capped cluster in HSE06-D3(BJ), ωB97M-V, r²SCAN+rVV10, in a triple-zeta basis, in the DFT code, 8 runs (3 to 24 atoms): 4 to 28 s each on 8 vCPUs (AMD EPYC, Intel Xeon).", "CCSD(T) of a molecule or a capped cluster in a triple-zeta basis, with MP2 in a quadruple-zeta one, in the DFT code, 3 runs (3 to 15 atoms): 5 to 68 s each on 8 vCPUs (AMD EPYC).", "CCSD(T) of a molecule or a capped cluster in a triple-zeta basis, with MP2 in a quadruple-zeta one, in the DFT code, 4 runs (24 atoms): 55 to 83 s each on 32 vCPUs (AMD EPYC).", "CCSD(T) of a molecule or a capped cluster in a triple-zeta basis, with MP2 in a quadruple-zeta one, in the DFT code (21 atoms): 95 s on 16 vCPUs (AMD EPYC)."]}